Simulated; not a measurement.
{"formula": "SrCuMnSe3", "space_group": "P2_1/m", "property": "band gap", "method": {"name": "HSE06, without phonons or spin–orbit coupling", "program": "dft", "known_error": "In our tests HSE06 left no gap in two magnets that are measured to have one of about 1 eV or more."}, "notes": ["The calculation keeps the crystal's symmetry, so it could miss a gap that needs orbitals or charges to order, or atoms to pair.", "The remaining notes are on the crystal's structure and ground state.", "Without a U, r²SCAN can turn an insulating sulfide or selenide with moments into a metal, as r²SCAN did GaV₄S₈ in our tests, though most such metals had no gap in HSE06 either.", "r²SCAN can give a metal moments that are too large, or that the real one lacks, and can choose the wrong order."], "values": {"band_gap_eV": 0.0}, "structure": {"cell": {"a": 8.114, "b": 3.979, "c": 8.784, "beta": 106.17}, "sites": [["Sr", "2e", 0.1993, 0.25, 0.243], ["Cu", "2e", 0.0773, 0.25, 0.5842], ["Mn", "2e", 0.6746, 0.25, 0.1519], ["Se", "2e", 0.1091, 0.25, 0.8681], ["Se", "2e", 0.551, 0.25, 0.8512], ["Se", "2e", 0.7608, 0.25, 0.4588]], "relaxed_in": "r²SCAN", "starting_structure": "a calculated one from the Alexandria database"}, "ground_state": {"method": "r²SCAN", "program": "dft", "energy_above_hull_meV_per_atom": 64, "band_gap_eV": 0.0, "magnetic_order": "ferromagnetic"}, "notes_on_the_results": {"notes": ["It isn't counted as a half-metal in HSE06: the minority spin has a gap of 1.93 eV, but the Fermi level lies at or beyond its lower edge."]}, "run_times": {"this_property": ["HSE06 single point with band energies (12 atoms, 70 k-points, bands at 10 k-points, spin-polarised): 1.7 min on 16 vCPUs (AMD EPYC).", "HSE06 single point with band energies (12 atoms, 70 k-points, bands at 10 k-points, spin-polarised): 64 s on 32 vCPUs (AMD EPYC).", "PBEsol+U single point, 2 runs (12 atoms, 12 k-points, spin-polarised): 9 to 10 s each on 4 vCPUs (AMD EPYC).", "PBEsol+U search for the lowest filling of the orbitals (12 atoms, 12 k-points, spin-polarised, light settings): 11 s on 4 vCPUs (AMD EPYC).", "Together these used 63 vCPU-minutes."]}}